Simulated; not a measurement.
{"formula": "CoRh5Al4", "space_group": "P4/mmm", "property": "relaxed structure and formation energy", "method": {"name": "r²SCAN", "program": "dft", "known_error": "On magnetic metals in our tests, it missed measured formation enthalpies by 0.08 eV per atom and volumes by 2% on average. Its competing phases and elements may have used any of our builds. Put on one zero, their energies agreed within 0.13 meV per atom in nine of ten, but about one magnetic run in fifty ended in another state."}, "notes": ["A learned potential took the relaxation's first steps, and DFT finished it. No distortion of lower symmetry was looked for, except any that an order of spins or orbitals brings, so the crystal may be unstable against one.", "The hull is built from a list of measured and predicted phases of these elements, in the same method. Most of those were relaxed by a learned potential and then loosely by DFT, which in a few left the potential's cell as it was.", "In our tests the cohesive energies of 22 transition metals missed by 0.4 eV per atom on average, and a compound carries its elements' errors in proportion.", "The states at the Fermi level are averaged over about 0.1 eV.", "A label such as Rh1 counts that element's sites, in the structure's order.", "The formation energy is relative to ferromagnetic fcc Co (lower in r²SCAN than its usual form), fcc Rh and fcc Al.", "Our list of phases has no other structure of this formula, so none was compared.", "r²SCAN puts the magnetic metals Cr, Fe and Co too low in energy beside many of their compounds, so one that has been made can seem unstable, most of all where that element is among its competing phases. In our tests, the formation energies of CoSb, Co₂P, Zr₂Co, HfCo₂, FeGe, FeSi and Cr₃Si lay about 0.1 to 0.2 eV per atom above measured ones, but those of Pt's alloys with Cr or Fe (CrPt₃, FePt, FePt₃ and Fe₃Pt) lay about as far below.", "r²SCAN can give a metal moments that are too large, or that the real one lacks, and can choose the wrong order."], "caution": "Some of these results are doubtful; see the notes after them.", "values": {"formation_energy_eV_per_atom": -0.922, "energy_above_hull_meV_per_atom": 17, "cohesive_energy_eV_per_atom": 5.55, "band_gap_eV": 0.0, "states_at_fermi_level_per_eV_per_atom": 0.37, "unenhanced_sommerfeld_coefficient_mJ_per_K2_per_mol_of_atoms": 0.88, "density_g_per_cm3": 8.61, "volume_Å3_per_atom": 13.13, "magnetic_order": "ferromagnetic", "kind_of_order_is_decided_in_this_method": false, "net_moment_μB_per_formula_unit": 2.99, "dimensions_of_bonding": 3, "is_polar": false, "nearest_neighbours_Å": {"Rh–Al": 2.53, "Co–Rh": 2.61}, "neighbours": {"Co": "8 Rh at 2.61 Å, 4 Co at 2.96 Å and 2 Al at 2.98 Å", "Rh1": "8 Al at 2.58 Å and 6 Rh (4 at 2.96 and 2 at 2.98 Å)", "Rh2": "4 Al at 2.53 Å, 4 Co at 2.61 Å and 6 Rh (4 at 2.96, 1 at 2.97 and 1 at 3.11 Å)", "Rh3": "8 Al (4 at 2.56 and 4 at 2.60 Å) and 6 Rh (4 at 2.96, 1 at 2.97 and 1 at 2.98 Å)", "Al1": "8 Rh (4 at 2.53 and 4 at 2.60 Å), 5 Al (4 at 2.96 and 1 at 3.02 Å) and 1 Co at 2.98 Å", "Al2": "8 Rh (4 at 2.56 and 4 at 2.58 Å) and 6 Al (4 at 2.96, 1 at 3.01 and 1 at 3.02 Å)"}, "lowest_mixture_of_other_formulas": [{"formula": "RhAl", "space_group": "Pm-3m", "share_of_atoms": 0.8, "formation_energy_eV_per_atom": -1.167, "structure_is_from": "the Materials Project"}, {"formula": "Co7Rh6", "space_group": "R-3m", "share_of_atoms": 0.186, "formation_energy_eV_per_atom": -0.029, "structure_is_from": "our own calculations"}, {"formula": "Rh", "share_of_atoms": 0.014}], "energy_above_that_mixture_meV_per_atom": 17}, "structure": {"cell": {"a": 2.958, "c": 15.009}, "sites": [["Co", "1a", 0, 0, 0], ["Rh", "1d", 0.5, 0.5, 0.5], ["Rh", "2h", 0.5, 0.5, 0.1035], ["Rh", "2h", 0.5, 0.5, 0.3015], ["Al", "2g", 0, 0, 0.1984], ["Al", "2g", 0, 0, 0.3996]], "relaxed_in": "r²SCAN", "before_relaxation": {"source": "a calculated one from the Alexandria database", "space_group": "P4/mmm", "cell": {"a": 2.977, "c": 15.158}, "sites": [["Co", "1a", 0, 0, 0], ["Rh", "1d", 0.5, 0.5, 0.5], ["Rh", "2h", 0.5, 0.5, 0.1032], ["Rh", "2h", 0.5, 0.5, 0.3016], ["Al", "2g", 0, 0, 0.198], ["Al", "2g", 0, 0, 0.3995]]}}, "notes_on_the_results": {"notes": ["The magnetic order is undecided, since the lowest states are too close to rank with confidence."]}, "run_times": {"relaxation_and_ground_state": ["The learned potential PET-OMat, first guess at the structure, which DFT may not use (10 atoms): 6 s on 4 vCPUs (AMD EPYC).", "r²SCAN single point, 5 runs (10 atoms): from 8 s (288 k-points, light settings) to 36 s (676 k-points, spin-polarised) on 4 vCPUs (AMD EPYC), summing to 1.7 min.", "r²SCAN single point, 7 runs (spin-polarised): from 10 s (20 atoms, 144 k-points, light settings) to 45 s (40 atoms, 144 k-points, light settings) on 16 vCPUs (AMD EPYC), summing to 2.5 min.", "r²SCAN relaxation, 2 runs (spin-polarised, 5 steps): 14 s (10 atoms, 324 k-points) and 26 s (20 atoms, 243 k-points) on 16 vCPUs (AMD EPYC).", "r²SCAN single point, 2 runs (10 atoms, 288 k-points, spin-polarised, light settings): 56 to 64 s each on 4 vCPUs (AMD EPYC).", "r²SCAN single point, 4 runs (spin-polarised): from 29 s (20 atoms, 144 k-points, light settings) to 8.6 min (20 atoms, 324 k-points) on 16 vCPUs (AMD EPYC), summing to 19 min.", "r²SCAN single point with band energies (10 atoms, 676 k-points, bands at 169 k-points, spin-polarised): 19 s on 16 vCPUs (AMD EPYC).", "Together these used 6.3 vCPU-hours."]}}